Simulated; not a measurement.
{"formula": "SrNiGe", "space_group": "Pnma", "property": "plasma frequency and Fermi velocity", "method": {"name": "r²SCAN", "program": "The DFT code and BoltzTraP2 26.3.1", "known_error": "In our tests on 28 metals, its plasma frequencies missed the measured ones by 13% in the median and were mostly too high, most of all in the magnets Fe and FeSn, at 1.7 and 2.6 times the measured."}, "notes": ["BoltzTraP2 interpolated the bands from 360 irreducible k-points. The sums over the Fermi surface are at 300 K, without spin–orbit coupling. The plasma frequency is Drude's, unscreened. All electrons are taken to have one mean free path λ, which isn't calculated. Correlations that make electrons heavier are left out."], "values": {"plasma_frequency_eV": 2.5, "rms_fermi_velocity_1e5_m_per_s": 3.17, "resistivity_times_mean_free_path_1e-16_ohm_m2": 26.1, "lowest_plasma_frequency_eV": 1.64, "highest_plasma_frequency_eV": 3.02, "resistivity_times_mean_free_path_along_best_axis_1e-16_ohm_m2": 19.3, "resistivity_times_mean_free_path_along_worst_axis_1e-16_ohm_m2": 51.8}, "structure": {"cell": {"a": 5.72, "b": 4.142, "c": 11.416}, "sites": [["Sr", "4c", 0.1199, 0.25, 0.1443], ["Ni", "4c", 0.0992, 0.25, 0.4563], ["Ge", "4c", 0.3656, 0.25, 0.8733]], "relaxed_in": "r²SCAN", "starting_structure": "a measured one from the Crystallography Open Database"}, "ground_state": {"method": "r²SCAN", "program": "dft", "energy_above_hull_meV_per_atom": 0, "magnetic_order": "none"}, "notes_on_the_results": {"notes": ["The plasma frequency is 3.02 eV along b, 2.65 along c and 1.64 along a, with a root mean square of 2.50.", "The resistivity times λ is 19.3 × 10⁻¹⁶ Ω m² along b, 22.9 along c and 51.8 along a, with a harmonic mean of 26.1."]}, "run_times": {"this_property": ["r²SCAN single point with band energies, 5 runs (12 atoms, 180 k-points): from 13 s (bands at 64 k-points) to 22 s (bands at 320 k-points) on 16 vCPUs (AMD EPYC), summing to 90 s.", "BoltzTraP2, band interpolation and Boltzmann transport, 3 runs (12 atoms): from 2 s (7 bands, 64 irreducible k-points) to 3 s (8 bands, 360 irreducible k-points) on 4 vCPUs (AMD EPYC), summing to 7 s.", "Together these used 24 vCPU-minutes."]}}